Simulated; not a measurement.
{"material": "amorphous Ge₅Te₆₆Se₂₉", "family": "selector and phase-change alloys", "design": {"base": "Te", "second": "Se", "second_percent": 29, "third": "Ge", "third_percent": 5, "fourth": null, "fourth_percent": 0}, "nominal_atomic_percent": {"Ge": 5.0, "Se": 29.0, "Te": 66.0}, "method": "One cell of this glass. A learned potential (a NEP) made a melt of about 100 atoms at 1400 K. The DFT code then cooled it on r²SCAN+rVV10's own forces, from 1200 to 300 K at 14 K/ps under 0.3 GPa, at Γ, with large-core PAW datasets, a cutoff of 300 eV, a smearing of 0.15 eV, steps of 10 fs and a loose convergence of the electrons. It then relaxed the atoms and the volume at 0 K, with its usual datasets. One cell's values scatter about the glass's. The load was chosen to bring six trial glasses near their measured densities when a learned potential cooled them. So fast a quench leaves more disorder than a real glass has, and the composition may really crystallise or unmix. The DFT code calculated the cells in r²SCAN+rVV10 at Γ, without spin. A cell counts as relaxed if no force is over 0.15 eV/Å. A learned potential proposes how the ions follow a strain or a field, and directions in which it slides are pinned. That can leave one cell's modulus a fifth too high. The moduli are Voigt's averages, an upper bound. Neighbours are counted within 0.4 Å of the sum of their covalent radii but not across four-membered rings, and their means are over the atoms. The mean bond length averages each kind of bond's median. The formation energy is from the elements' crystals, in the same build and at the same cutoff but on their own k-meshes, with no correction. The electrons' responses are plain r²SCAN's. ε∞ and the Born charges are by perturbation theory, on a shifted 2×2×2 mesh. The spectrum is the DFT code's, of independent electrons on a 2×2×2 mesh, with the empty bands raised by HSE06's shift. Tauc's line is fitted where α is 100,000 to 400,000 per cm. The index is at 1550 nm, from that spectrum alone. The index leaves out the defects' absorption, below the Tauc gap or under 0.25 eV in r²SCAN. From that cut up to the foot of the range of Tauc's fit, or to 0.2 eV above the cut if that is higher, ε₂ is capped by a curve of Tauc's form, (1 − cut/E)², which is scaled to meet the spectrum there, so that ε₂ falls to zero with no step. That shape is a choice. The cut, and the share of ε₂ that the cap keeps, are the whole glass's. A nearly gapless cell's index can be a fifth from the others'. In plain r²SCAN this cell's gap is 0.74 eV at Γ, but 0.53 eV on the spectrum's mesh, so a gap at Γ overstates its band gap.", "check_against_measurements": "None of these values has been checked against measurements.", "atoms_in_the_cell": {"Ge": 5, "Se": 29, "Te": 66}, "density_g_per_cm3": 5.347, "youngs_modulus_gpa": null, "mean_coordination": 2.14, "mean_bond_length_angstrom": 2.644, "formation_energy_ev_per_atom": 0.07, "static_dielectric_constant": 24.009, "refractive_index": 3.983, "tauc_gap_ev": 0.762, "bulk_modulus_gpa": null, "shear_modulus_gpa": null, "electronic_dielectric_constant": 14.498, "hse06_gap_between_levels_at_gamma_ev": 1.078, "failures": [], "structure_relaxed_by_dft": {"cubic_cell_side_angstrom": 15.094, "positions_angstrom": {"Ge": [[11.425, 4.533, 8.57], [9.357, 14.158, 1.256], [1.885, 13.323, 7.896], [0.636, 12.782, 14.685], [10.309, 5.396, 4.943]], "Se": [[13.752, 0.304, 4.685], [1.349, 2.164, 1.445], [7.385, 11.301, 11.332], [14.787, 13.804, 8.686], [9.422, 1.082, 10.414], [8.526, 1.219, 0.553], [2.967, 11.614, 9.17], [2.601, 9.365, 5.955], [2.996, 7.172, 11.749], [11.09, 10.005, 0.921], [14.794, 10.69, 13.914], [11.69, 14.346, 13.089], [3.288, 5.613, 4.205], [3.303, 0.129, 8.242], [4.186, 14.79, 2.507], [12.07, 4.784, 3.437], [7.555, 12.85, 2.121], [7.827, 7.923, 8.713], [5.026, 14.65, 4.766], [0.639, 1.387, 14.445], [6.411, 3.211, 5.421], [9.187, 14.825, 6.224], [12.691, 2.861, 9.68], [11.69, 11.199, 2.903], [2.328, 12.422, 1.216], [1.612, 12.923, 5.566], [13.614, 10.014, 5.663], [6.048, 13.559, 14.217], [11.044, 14.527, 2.884]], "Te": [[6.082, 6.452, 9.882], [1.731, 9.402, 14.932], [13.871, 13.977, 0.965], [13.098, 6.226, 7.468], [12.153, 11.626, 11.128], [6.463, 5.896, 5.361], [10.308, 1.329, 4.52], [0.469, 3.624, 12.431], [0.294, 9.443, 7.339], [5.796, 5.29, 0.899], [10.209, 6.095, 10.292], [7.394, 1.836, 2.825], [6.487, 9.88, 7.752], [4.625, 3.201, 7.369], [4.741, 2.137, 1.933], [1.644, 6.849, 13.906], [8.456, 12.164, 4.436], [5.063, 10.093, 1.303], [0.351, 4.866, 9.827], [9.989, 12.698, 9.565], [1.261, 11.483, 11.08], [6.317, 7.887, 13.2], [4.358, 5.965, 7.791], [6.886, 13.422, 8.441], [5.165, 1.695, 13.914], [12.733, 2.401, 0.275], [0.808, 6.275, 4.115], [5.23, 10.037, 11.842], [12.454, 9.207, 9.739], [10.124, 6.079, 14.444], [10.004, 12.803, 14.212], [11.067, 7.575, 6.113], [10.627, 8.385, 13.052], [14.169, 11.77, 2.646], [11.516, 0.734, 8.909], [4.182, 11.947, 14.276], [4.083, 7.17, 2.241], [14.92, 5.522, 1.464], [6.02, 8.972, 5.181], [13.848, 8.016, 1.211], [8.524, 9.415, 4.01], [9.675, 3.656, 6.814], [2.318, 2.14, 4.915], [1.879, 9.226, 3.527], [8.345, 5.883, 3.313], [0.317, 3.785, 5.725], [10.541, 1.575, 12.655], [11.213, 7.609, 1.998], [5.8, 1.829, 11.096], [1.012, 0.257, 3.241], [4.077, 12.327, 5.19], [12.442, 12.278, 6.071], [10.592, 3.324, 1.742], [7.419, 9.385, 0.139], [6.317, 13.72, 11.262], [13.216, 4.679, 13.71], [3.458, 3.204, 10.423], [10.284, 11.086, 7.374], [13.298, 7.991, 12.101], [4.224, 4.32, 13.892], [1.607, 1.196, 9.858], [9.021, 4.496, 12.164], [1.034, 7.54, 10.155], [1.555, 13.96, 12.565], [7.132, 0.9, 7.408], [14.449, 0.807, 7.069]]}}, "notes_on_the_results": {"why_null": "Values of youngs_modulus_gpa, bulk_modulus_gpa and shear_modulus_gpa that aren't known to be sound are left out."}, "run_times": ["melt and quench on a learned NEP in LAMMPS, and an anneal on PET-MAD-S 1.6, of which only 4 hot melts are used here, 6 runs (100 atoms): 612 to 1,375 s each on 4 vCPUs (AMD EPYC, Intel Xeon).", "r²SCAN+rVV10 dynamics in the DFT code, for one of a quench's four stages, 16 runs (100 atoms): 167 to 290 s each on one H100.", "r²SCAN+rVV10 relaxation, 4 runs (100 atoms): 210 to 866 s each on 8 vCPUs (Intel Xeon).", "r²SCAN optical spectrum and HSE06 levels in the DFT code, 4 runs (100 atoms): 338 to 988 s each on 16 vCPUs (Intel Xeon).", "r²SCAN+rVV10 elastic constants in the DFT code, with the ions' moves proposed by the learned potential PET-MAD-S 1.6, 4 runs (100 atoms): 216 to 552 s each on 16 vCPUs (AMD EPYC, Intel Xeon).", "r²SCAN response to a field in the DFT code, 3 runs (100 atoms): 27 to 47 s each on one H100.", "r²SCAN+rVV10 force constants in the DFT code, along moves proposed by the learned potential PET-MAD-S 1.6, 3 runs (100 atoms): 172 to 439 s each on 16 vCPUs (AMD EPYC, Intel Xeon)."]}